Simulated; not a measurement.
{"formula": "MgCdTe2", "space_group": "Pmc2_1", "property": "infrared spectrum", "method": {"name": "r²SCAN+rVV10, from the harmonic vibrations at Γ and the Born charges, with the response to a field in r²SCAN", "program": "dft", "known_error": "In our tests of r²SCAN on 200 measured infrared and Raman lines of 41 crystals, half of the frequencies were within 1.6% and nine in ten within 7%, soft ones worst, but no intensity was compared with a measurement."}, "notes": ["By symmetry, the optical modes are 4A2, seen in Raman spectra alone; and 7A1 + 3B1 + 7B2, seen in both Raman and infrared spectra.", "Only a few kinds of bond are examined in naming a mode's motion, so it may also stretch others.", "The lines are at their harmonic, transverse frequencies. Stability away from Γ wasn't calculated. Intensities are areas, averaged over directions and for a mole of the formula as it's written. A relative one has the largest as 100, and is null where symmetry forbids the line. Brackets give the direction of the field that is absorbed. Only the main shares of the kinetic energy are given.", "The values leave out spin–orbit coupling.", "The remaining notes are on the crystal's structure and ground state.", "The gap in r²SCAN+rVV10 is typically 20 to 30% too narrow, by our tests.", "With spin–orbit coupling a gap in r²SCAN+rVV10 is usually too narrow, so it needn't be nearer the real one than the gap without."], "structure": {"cell": {"a": 4.588, "b": 7.908, "c": 7.498}, "sites": [["Mg", "2a", 0, 0.1665, 0], ["Cd", "2b", 0.5, 0.3332, 0.4986], ["Te", "2a", 0, 0.1639, 0.6283], ["Te", "2b", 0.5, 0.3293, 0.1211]], "relaxed_in": "r²SCAN+rVV10", "starting_structure": "a calculated one from the Alexandria database"}, "values": {"infrared_active_lines": 17, "strongest_line_cm-1": 245, "its_intensity_km_per_mol": 166, "total_intensity_km_per_mol": 759, "highest_polar_longitudinal_frequency_cm-1": 280, "lines": [{"frequency_cm-1": 28, "symmetry": "A2", "relative_intensity": null, "raman_active": true, "kinetic_energy": "Cd 53%, Te 47%"}, {"frequency_cm-1": 31, "symmetry": "A1 (∥ c)", "relative_intensity": 0, "raman_active": true, "kinetic_energy": "Te 59%, Cd 36%"}, {"frequency_cm-1": 37, "symmetry": "A2", "relative_intensity": null, "raman_active": true, "kinetic_energy": "Te 84%, Mg 16%"}, {"frequency_cm-1": 43, "symmetry": "B1 (∥ a)", "relative_intensity": 0, "raman_active": true, "kinetic_energy": "Te 63%, Cd 26%"}, {"frequency_cm-1": 50, "symmetry": "B2 (∥ b)", "relative_intensity": 0, "raman_active": true, "kinetic_energy": "Te 56%, Cd 39%"}, {"frequency_cm-1": 60, "symmetry": "A1 (∥ c)", "relative_intensity": 2, "raman_active": true, "kinetic_energy": "Te 61%, Cd 27%"}, {"frequency_cm-1": 101, "symmetry": "B2 (∥ b)", "relative_intensity": 2, "raman_active": true, "kinetic_energy": "Te 75%, Cd 23%"}, {"frequency_cm-1": 119, "symmetry": "B2 (∥ b)", "relative_intensity": 0, "raman_active": true, "kinetic_energy": "Te 84%"}, {"frequency_cm-1": 122, "symmetry": "A1 (∥ c)", "relative_intensity": 1, "raman_active": true, "kinetic_energy": "Te 96%"}, {"frequency_cm-1": 134, "symmetry": "A1 (∥ c)", "relative_intensity": 12, "raman_active": true, "kinetic_energy": "Cd 64%, Te 35%", "motion": "stretches Cd–Te"}, {"frequency_cm-1": 139, "symmetry": "A2", "relative_intensity": null, "raman_active": true, "kinetic_energy": "Te 53%, Cd 47%", "motion": "stretches Cd–Te"}, {"frequency_cm-1": 140, "symmetry": "B1 (∥ a)", "relative_intensity": 41, "raman_active": true, "kinetic_energy": "Te 55%, Cd 45%", "motion": "stretches Cd–Te"}, {"frequency_cm-1": 142, "symmetry": "B2 (∥ b)", "relative_intensity": 37, "raman_active": true, "kinetic_energy": "Cd 52%, Te 48%", "motion": "stretches Cd–Te"}, {"frequency_cm-1": 146, "symmetry": "B2 (∥ b)", "relative_intensity": 4, "raman_active": true, "kinetic_energy": "Te 57%, Cd 43%", "motion": "stretches Cd–Te"}, {"frequency_cm-1": 146, "symmetry": "A1 (∥ c)", "relative_intensity": 29, "raman_active": true, "kinetic_energy": "Te 60%, Cd 39%", "motion": "stretches Cd–Te"}, {"frequency_cm-1": 241, "symmetry": "A1 (∥ c)", "relative_intensity": 51, "raman_active": true, "kinetic_energy": "Mg 83%, Te 17%", "motion": "stretches Mg–Te"}, {"frequency_cm-1": 245, "symmetry": "B1 (∥ a)", "relative_intensity": 100, "raman_active": true, "kinetic_energy": "Mg 83%, Te 17%", "motion": "stretches Mg–Te"}, {"frequency_cm-1": 246, "symmetry": "A2", "relative_intensity": null, "raman_active": true, "kinetic_energy": "Mg 84%, Te 16%", "motion": "stretches Mg–Te"}, {"frequency_cm-1": 250, "symmetry": "A1 (∥ c)", "relative_intensity": 66, "raman_active": true, "kinetic_energy": "Mg 93%", "motion": "stretches Mg–Te"}, {"frequency_cm-1": 253, "symmetry": "B2 (∥ b)", "relative_intensity": 41, "raman_active": true, "kinetic_energy": "Mg 90%", "motion": "stretches Mg–Te"}, {"frequency_cm-1": 259, "symmetry": "B2 (∥ b)", "relative_intensity": 71, "raman_active": true, "kinetic_energy": "Mg 92%", "motion": "stretches Mg–Te"}]}, "ground_state": {"method": "r²SCAN+rVV10", "program": "dft", "energy_above_hull_meV_per_atom": 4, "magnetic_order": "none"}, "notes_on_the_results": {"notes": ["The Born charges, as means over directions and each element's atoms, are 1.93 for Mg, 2.12 for Cd and −2.03 for Te."]}, "run_times": {"this_property": ["r²SCAN+rVV10 finite-difference Γ-point phonons with their ground state (8 atoms, 54 k-points): 47 s on 16 vCPUs (AMD EPYC).", "r²SCAN DFPT permittivity and Born charges with their ground state (8 atoms, 54 k-points, 128-point k-mesh for the density and further k-points of its own for the field's response): 57 s on 16 vCPUs (AMD EPYC).", "Together these used 28 vCPU-minutes."]}}